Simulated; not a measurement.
{"property": "adsorption energy", "adsorbate": "NbCl5", "adsorbate_name": "niobium pentachloride", "adsorbate_formula": "Cl5Nb", "surface": "α-cristobalite SiO₂(101) with 4.9 single silanols per nm²", "series": ["Adsorption of compounds of Nb on α-cristobalite SiO₂(101) with 4.9 single silanols per nm², changing the ligands", "Adsorption of the compounds MCl5 on α-cristobalite SiO₂(101) with 4.9 single silanols per nm², changing the central atom M", "Adsorption of NbCl5 on hydroxylated crystalline oxides, changing the oxide", "Adsorption of NbCl5 on hydroxylated SiO₂, changing its form and face", "Adsorption of NbCl5 on the metals, nitrides and oxides that meet in selective deposition, changing the surface"], "definition": "The energy of the slab with one adsorbate, less those of the relaxed clean slab and the free adsorbate, so that a negative one means binding. It has no zero-point, thermal or spin–orbit term.", "method": "Plane-wave PAW DFT in our DFT code, with a dipole correction and Gaussian smearing of 0.01 eV, extrapolated to none. r²SCAN+rVV10 relaxed the slabs at a cutoff of 570 eV with the Γ point. rev-vdW-DF2, RPBE-D3, HSE06-D3 and ωB97M-V are self-consistent single points on those structures, at 510 eV (570 for ωB97M-V). D3 is the dftd3 library's, with zero damping for RPBE and Becke–Johnson damping for HSE06. VASP 6.6.1 repeated the main single points at 600 eV, from two starts of the spins and with a free moment. The free adsorbate is in a box, at Γ. Our DFT code's cutoffs are the middle of a smooth edge, and its single points have its search for lower electronic states. The slab's runs have no spin, and that with the adsorbate was tested for a magnetic state.", "slab": "The slab was cut from the bulk crystal, with two sheets of tetrahedra. Its lowest layers are held at the bulk's places, and their cut bonds are capped with H. Its top was annealed with the learned potential PET-MAD-S 1.6, and r²SCAN+rVV10 then chose among several forms. Its cell has 64 O, 32 Si and 16 H, and one adsorbate on one side, which is 0.61 per nm².", "search": "The learned potential PET-MAD with D3 and another learned potential proposed poses from 208 starts and 48 further moves. DFT took a few steps in 10 trials, and went on to relax 5. The search was for the whole molecule, and didn't look for its reactions, whose products may lie much lower. Starts were put in contact, so a barrier may lie between the gas and a structure here.", "known_errors": "Against 14 measured energies of small molecules on hydroxylated silica, r²SCAN+rVV10 failed our check. It missed them by 0.51 eV on average (95% of their mean), mostly binding too strongly, and changes between like cases by 0.30 eV (326%). The other methods' errors in the energies were 83% in rev-vdW-DF2, 78% in RPBE-D3, 101% in HSE06-D3 and 93% in ωB97M-V. All but one of those cases set a powder against the best site of a small patch of glass, which has deep hollows and strained Si. They leave out additions across a Si–O bond, by a rule made after the first results. On quartz, the one crystal, r²SCAN+rVV10's error was 5%. None of those adsorbates had Cl or Nb. In 76 adsorptions of molecules on silicon and, less often, its oxide and nitride, mostly weak ones, the mean differences from our values corrected to CCSD(T) were 8% (0.05 eV) for r²SCAN+rVV10, 10% for rev-vdW-DF2, 12% for ωB97M-V, 15% for RPBE-D3 and 17% for HSE06-D3. In 70 random cases, two searches that were at least as thorough as this one differed by over 0.05 eV in five (by up to 1.2 eV, or about 50%), and in a sixth only one of them found a minimum with the molecule whole. So a lower structure is missed in a few per cent or more. In 25 cases, 1.3 to 2 times the area moved the energy by 0.02 eV on average (1%), and 0.19 at most. In 27 cases on nine crystalline faces, a slab half as thick again moved it by 0.01 eV on average (1%) and 0.08 at most, but on rutile TiO₂(110) the thickness moved it by up to 0.3 eV (12%).", "adsorption_energy_eV": {"r²SCAN+rVV10": -1.08, "rev-vdW-DF2": -0.88, "RPBE-D3": -0.75, "HSE06-D3": -1.13, "ωB97M-V": -1.11, "r²SCAN+rVV10 in VASP": -1.09}, "agreement": "The 5 functionals agree on the sign. They span 0.38 eV, or 35% of r²SCAN+rVV10's value.", "log10_of_the_desorption_rate_per_s": {"about": "Only an estimate, which takes the binding energy for the barrier. Its prefactor of 1e16 per second is assumed, and could be off by two or three powers of ten. Each 0.1 eV of error in the energy is about another, and r²SCAN+rVV10 mostly binds too strongly, so the true rate is probably higher, and may lie outside the range. A reaction may come first.", "150 °C": {"r²SCAN+rVV10": 3, "range_over_the_functionals": [3, 7]}, "300 °C": {"r²SCAN+rVV10": 7, "range_over_the_functionals": [6, 9]}}, "in_r²SCAN+rVV10": {"geometry": {"about": "A bond here is a distance within 0.4 Å of the sum of two covalent radii, or 0.3 Å with H.", "binding": "Its Nb is bonded to 1 O of the surface. It accepts 1 hydrogen bond.", "bonds_to_the_surface": {"adsorbate Nb (which had bonds to 5 Cl) to surface O (which had bonds to 1 H and 1 Si)": {"ang": [2.31], "bond_index_ICOBI": [0.26]}}, "hydrogen_bonds_ang": [{"surface O–H···Cl": 2.4}], "height_of_its_lowest_Cl_over_the_outermost_O_ang": 0.96, "its_most_changed_bonds_free_and_adsorbed_ang": {"Nb–Cl": [[2.272, 2.36], [2.272, 2.321], [2.324, 2.366], [2.273, 2.255]]}, "largest_move_in_the_slab_but_for_H_ang": {"O": 0.37}, "shortest_distance_to_its_periodic_images_ang": 9.43}, "parts_of_the_energy_eV": {"straining_the_slab": 0.25, "straining_the_adsorbate": 0.36, "joining_the_two_in_those_shapes": -1.69}, "rVV10's_term_within_the_whole_eV": -0.42, "bader_charges_e": {"net_on_the_adsorbate's_atoms": -0.04, "at_its_closest_bonds_before_and_after": {"adsorbate Nb (which had bonds to 5 Cl)": [2.41, 2.49], "surface O (which had bonds to 1 H and 1 Si)": [-1.46, -1.46]}}, "dipole_of_the_free_adsorbate_debye": 0.01, "shift_of_the_vacuum_level_on_adsorption_eV": 0.18, "vibrations": {"about": "Harmonic and unscaled. The slab is fixed but for atoms bonded to the adsorbate (unless 6.5 or more times as heavy as their partner), so some modes are partly the slab's. The zero-point change is with all of it fixed. The adsorbed list has only modes with over 12% of their kinetic energy on the adsorbate, so it may lack the Nb–O stretching against the surface, in which mostly the slab's lighter atom moves. Modes against the surface are rough, and those under 100 cm⁻¹ aren't listed.", "free_per_cm": [433, 431, 396, 392, 320, 182, 182, 176, 147, 147], "adsorbed_per_cm": [424, 391, 379, 354, 299, 188, 166, 163, 159, 139, 132], "change_of_zero_point_energy_on_adsorption_eV": 0.02}, "structure": {"about": "In Å, from the slab's nearest atom, with z along the outward normal.", "cell_ang": [[12.857, 0.0, 0.0], [-2.052, 12.692, 0.0], [0.0, 0.0, 29.0]], "adsorbate": ["Nb -0.75 -0.39 2.15", "Cl -1.34 -0.69 4.31", "Cl -2.55 0.93 1.53", "Cl 1.26 -1.63 2.28", "Cl -1.80 -2.23 1.24", "Cl 0.53 1.57 2.47"], "nearest_atoms_of_the_slab": ["O 0.00 0.00 0.00", "H -0.19 3.17 0.83", "H 0.96 0.20 0.11", "H -3.09 3.32 0.30", "H 2.80 -3.21 0.61", "H 3.35 -0.35 0.50", "O -0.74 -4.29 -1.09", "O -1.94 -0.81 -1.73", "O -3.29 1.36 -1.68", "O -0.78 3.74 0.31", "O -3.94 3.46 -0.14", "O 2.92 0.46 0.21", "O 3.32 -2.89 -0.13", "Si -0.38 -0.55 -1.54", "O 0.40 -1.94 -1.71", "O -4.48 -0.96 -1.08", "O -3.33 -4.33 -1.53", "Si -3.42 -0.21 -2.02", "Si -2.05 -5.24 -1.17"]}}, "orbital_levels_from_the_vacuum_eV": {"about": "A thin slab's edges differ from a thick crystal's, and may be those of either face. An empty level within 1.2 eV of the vacuum is left out.", "r²SCAN+rVV10": {"clean_slab_over_the_whole_zone": {"highest_filled": -8.31, "lowest_empty": -1.59}, "free_adsorbate": {"highest_filled": -8.13, "lowest_empty": -4.95}, "with_the_adsorbate_on_the_mesh": {"highest_filled": -7.89, "lowest_empty": -4.96, "shares_of_those_on_the_adsorbate": [0.96, 0.97]}}, "HSE06": {"clean_slab_over_the_whole_zone": {"highest_filled": -9.17, "lowest_empty": -1.4}, "free_adsorbate": {"highest_filled": -8.76, "lowest_empty": -4.71}, "with_the_adsorbate_on_the_mesh": {"highest_filled": -8.49, "lowest_empty": -4.7, "shares_of_those_on_the_adsorbate": [0.97, 0.97]}}}, "runs_below": "They are those on the slab with its adsorbate, and any that ran out of memory. The references' had like inputs, and are left out with their warnings. The first steps were stopped after six on purpose, which our DFT code can call a failure.", "run_times": ["relaxations with a learned potential, and not DFT (118 atoms): 28 s on one shared H100.", "search for poses with the learned potential PET-MAD-S 1.6.0 and D3 (118 atoms): 1,254 s on 16 vCPUs (AMD EPYC).", "r²SCAN+rVV10 first steps from several poses in our DFT code, 3 runs (118 atoms): 140 to 272 s each on 8 vCPUs (AMD EPYC).", "r²SCAN+rVV10 relaxation in our DFT code, 5 runs (118 atoms): 41 to 243 s each on 8 vCPUs (AMD EPYC).", "r²SCAN+rVV10 forces at displaced structures, for vibrations, in our DFT code (118 atoms): 901 s on 8 vCPUs (AMD EPYC).", "r²SCAN+rVV10 single point in our DFT code, 2 runs (118 atoms): 149 to 173 s each on 8 vCPUs (AMD EPYC).", "rev-vdW-DF2 and RPBE single points in our DFT code (118 atoms): 27 s on 8 vCPUs (AMD EPYC).", "HSE06 single point in our DFT code (118 atoms): 25 s on one H200.", "ωB97M-V single point in our DFT code (118 atoms): 22 s on one H200."]}